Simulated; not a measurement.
{"formula": "C4H6NiS6", "space_group": "P2_1/c", "property": "effective masses", "method": {"name": "r²SCAN+rVV10 without spin–orbit coupling or phonons, as the bare bands' conductivity masses, averaged over each edge's carriers at 300 K", "program": "The DFT code and BoltzTraP2 26.3.1", "known_error": "We have no test on crystals of molecules or on bands as narrow as its electrons', whose masses depend strongly on the functional, and whose real carriers often hop as small polarons."}, "notes": ["A carrier's mass is the harmonic mean over directions.", "The distance to the next band is the least at one k-point, among the states within 0.1 eV of the edge.", "Coordinates of k are in the reciprocal axes of the conventional cell."], "caution": "Some of these results are doubtful; see the notes after them.", "structure": {"cell": {"a": 5.228, "b": 6.013, "c": 16.418, "beta": 108.28}, "sites": [["Ni", "2a", 0, 0, 0], ["C", "4e", 0.301, 0.207, 0.8792], ["C", "4e", 0.476, 0.1405, 0.3481], ["H", "4e", 0.3152, 0.6564, 0.1103], ["H", "4e", 0.4139, -0.0318, 0.3518], ["H", "4e", 0.4669, 0.1785, 0.2823], ["S", "4e", 0.0432, 0.1794, 0.117], ["S", "4e", 0.1632, 0.5087, 0.3162], ["S", "4e", 0.2533, 0.2472, 0.4741]], "relaxed_in": "r²SCAN+rVV10", "starting_structure": "a measured one from the Crystallography Open Database"}, "values": {"electron_mass_mₑ": 3.1, "electron_masses_by_direction_mₑ": {"at 5° from c": 2.0, "along b": 3.7, "at 5° from the normal to the bc plane": 5.8}, "electron_density_of_states_mass_mₑ": 3.5, "effective_density_of_conduction_states_at_300_K_per_cm3": 1.6e+20, "conduction_bottom_at": "Γ", "distance_to_the_next_conduction_band_eV": 0.0, "hole_mass_mₑ": 2.7, "hole_masses_by_direction_mₑ": {"along a": 1.7, "along b": 2.3, "normal to the ab plane": 12}, "hole_density_of_states_mass_mₑ": 3.5, "effective_density_of_valence_states_at_300_K_per_cm3": 1.7e+20, "valence_top_at": "zone-boundary point k = (0.5, 0, 0)", "distance_to_the_next_valence_band_eV": 0.0}, "ground_state": {"method": "r²SCAN+rVV10", "program": "dft", "energy_above_hull_meV_per_atom": 114, "magnetic_order": "none"}, "notes_on_the_results": {"notes": ["HSE06 puts the conduction bottom at zone-boundary point k = (0.5, 0, 0), so the electrons' masses may differ from these.", "The gap of these bands, 0.86 eV, is well under HSE06's with spin–orbit coupling, 1.94, so their edges may be other states than the real ones, or have other shapes.", "A check of the slopes at some points suggests that the interpolation makes the electrons about 10% too heavy.", "The remaining notes are on the crystal's structure and ground state.", "Its volume ends 6% smaller than in the measured structure from which it began. The calculation leaves out thermal and zero-point expansion.", "In our tests on crystals of molecules, so narrow a gap in r²SCAN+rVV10 was typically 40 to 50% narrower than HSE06's."]}, "run_times": {"this_property": ["r²SCAN+rVV10 single point with band energies, 7 runs (34 atoms, 50 k-points): from 7 s (bands at 1 k-point) to 44 s (bands at 320 k-points) on 16 vCPUs (AMD EPYC), summing to 3.2 min.", "BoltzTraP2, band interpolation and Boltzmann transport (34 atoms, 6 bands, 598 irreducible k-points): 23 s on 4 vCPUs (AMD EPYC).", "Together these used 54 vCPU-minutes."]}}